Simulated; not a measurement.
{"formula": "ZrIr3Si2", "space_group": "C2/m", "property": "relaxed structure and formation energy", "method": {"name": "r²SCAN", "program": "our DFT code", "known_error": "On alloys and other crystals with few anions or none in our tests, it missed measured formation enthalpies by 0.05 eV per atom and volumes by 1.5% on average. Its competing phases and elements may have used any of our builds. Put on one zero, their energies agreed within 0.13 meV per atom in nine of ten, but about one magnetic run in fifty ended in another state."}, "notes": ["A learned potential took the relaxation's first steps, and DFT finished it. No distortion of lower symmetry was looked for, except any that an order of spins or orbitals brings, so the crystal may be unstable against one.", "The values with spin–orbit coupling rest on a further run, with no atom moved. All the others leave it out. In our tests on six compounds, our DFT code and VASP differed by 0.01 eV per atom on average in the coupling's effect on the formation energy.", "The hull is built from a list of measured and predicted phases of these elements, in the same method. Most of those were relaxed by a learned potential and then loosely by DFT, which in a few left the potential's cell as it was.", "In our tests the cohesive energies of 22 transition metals missed by 0.4 eV per atom on average, and a compound carries its elements' errors in proportion.", "The states at the Fermi level are averaged over about 0.1 eV.", "A label such as Zr1 counts that element's sites, in the structure's order.", "The formation energy is relative to ω-Zr (lower in r²SCAN than its usual form), fcc Ir and diamond Si.", "Our list of phases has no other structure of this formula, so none was compared."], "structure": {"cell": {"a": 15.7, "b": 3.883, "c": 9.596, "beta": 108.63}, "sites": [["Zr", "2a", 0, 0, 0], ["Zr", "4i", 0.1555, 0, 0.6853], ["Ir", "2d", 0, 0.5, 0.5], ["Ir", "4i", 0.0376, 0, 0.3217], ["Ir", "4i", 0.2208, 0, 0.3889], ["Ir", "4i", 0.3222, 0, 0.044], ["Ir", "4i", 0.3811, 0, 0.8059], ["Si", "4i", 0.1973, 0, 0.1295], ["Si", "4i", 0.3634, 0, 0.5514], ["Si", "4i", 0.4592, 0, 0.2209]], "relaxed_in": "r²SCAN", "before_relaxation": {"source": "a calculated one from the Alexandria database", "space_group": "C2/m", "cell": {"a": 15.8, "b": 3.903, "c": 9.661, "beta": 108.49}, "sites": [["Zr", "2a", 0, 0, 0], ["Zr", "4i", 0.1562, 0, 0.6855], ["Ir", "2d", 0, 0.5, 0.5], ["Ir", "4i", 0.0373, 0, 0.3217], ["Ir", "4i", 0.2205, 0, 0.3889], ["Ir", "4i", 0.3221, 0, 0.0432], ["Ir", "4i", 0.381, 0, 0.8051], ["Si", "4i", 0.1969, 0, 0.1291], ["Si", "4i", 0.3632, 0, 0.5503], ["Si", "4i", 0.4587, 0, 0.2203]]}}, "values": {"formation_energy_eV_per_atom": -0.911, "energy_above_hull_meV_per_atom": 70, "cohesive_energy_eV_per_atom": 6.98, "band_gap_eV": 0.0, "states_at_fermi_level_per_eV_per_atom": 0.45, "unenhanced_sommerfeld_coefficient_mJ_per_K2_per_mol_of_atoms": 1.07, "density_g_per_cm3": 13.01, "volume_Å3_per_atom": 15.4, "magnetic_order": "none", "formation_energy_with_spin_orbit_eV_per_atom": -0.894, "band_gap_with_spin_orbit_eV": 0.0, "states_at_fermi_level_with_spin_orbit_per_eV_per_atom": 0.46, "dimensions_of_bonding": 3, "is_polar": false, "nearest_neighbours_Å": {"Ir–Si": 2.27, "Zr–Ir": 2.92, "Zr–Si": 2.93}, "neighbours": {"Zr1": "6 Ir (4 at 2.92 and 2 at 2.95 Å) and 6 Si (2 at 2.95 and 4 at 3.09 Å)", "Zr2": "6 Si (2 at 2.93, 2 at 2.98 and 2 at 3.11 Å) and 10 Ir at 2.99 to 3.39 Å", "Ir1": "4 Si (2 at 2.35 and 2 at 2.55 Å), 4 Ir at 2.77 Å and 4 Zr at 3.18 Å", "Ir2": "4 Si (2 at 2.34 and 2 at 2.54 Å), 5 Ir (1 at 2.74, 2 at 2.77 and 2 at 2.81 Å) and 3 Zr (1 at 2.95, 1 at 3.01 and 1 at 3.39 Å)", "Ir3": "4 Si (1 at 2.28, 1 at 2.40 and 2 at 2.52 Å), 5 Ir (1 at 2.74 and 4 at 2.81 Å) and 3 Zr (2 at 2.99 and 1 at 3.32 Å) [distorted cuboctahedron]", "Ir4": "4 Si (1 at 2.27, 1 at 2.35 and 2 at 2.51 Å), 3 Ir (1 at 2.72 and 2 at 2.90 Å) and 2 Zr at 3.17 Å", "Ir5": "4 Si (1 at 2.37, 2 at 2.48 and 1 at 2.60 Å), 5 Ir (1 at 2.72 and 4 at 2.81 Å) and 3 Zr (2 at 2.92 and 1 at 3.36 Å)", "Si1": "6 Ir at 2.35 to 2.51 Å and 3 Zr (1 at 2.95 and 2 at 3.11 Å)", "Si2": "7 Ir at 2.28 to 2.54 Å, 2 Zr at 2.93 Å and 1 Si at 2.94 Å", "Si3": "5 Ir at 2.27 to 2.60 Å, 1 Si at 2.94 Å and 4 Zr (2 at 2.98 and 2 at 3.09 Å)"}, "shortest_distances_of_other_pairs_Å": {"Zr–Zr": 3.88}, "lowest_mixture_of_other_formulas": [{"formula": "Zr4Ir13Si9", "space_group": "Pmmn", "share_of_atoms": 0.788, "formation_energy_eV_per_atom": -0.964, "structure_is_by_analogy": true}, {"formula": "Zr3Ir7Si4", "space_group": "C2/m", "share_of_atoms": 0.212, "formation_energy_eV_per_atom": -1.044, "structure_is_by_analogy": true}], "energy_above_that_mixture_meV_per_atom": 70}, "notes_on_the_results": {"notes": ["No lower state came from starting with parallel or opposed spins."]}, "run_times": {"relaxation_and_ground_state": ["The learned potential PET-MAD, first guess at the structure, which DFT may not use (18 atoms): 14 s on 4 vCPUs (AMD EPYC).", "Our DFT code, r²SCAN single point (18 atoms, 36 k-points, spin-polarised): 24 s on 4 vCPUs (AMD EPYC).", "Our DFT code, r²SCAN single point, 11 runs: from 8 s (18 atoms, 120 k-points, light settings) to 35 s (36 atoms, 60 k-points, spin-polarised, light settings) on 16 vCPUs (AMD EPYC), summing to 3.2 min.", "Our DFT code, r²SCAN relaxation (18 atoms, 144 k-points, 7 steps): 24 s on 16 vCPUs (AMD EPYC).", "Our DFT code, r²SCAN single point with band energies (18 atoms, 180 k-points, bands at 268 k-points): 33 s on 16 vCPUs (AMD EPYC).", "Our DFT code, r²SCAN single point with density of states (18 atoms, 60 k-points, 480-point k-mesh for the density of states): 10 s on 16 vCPUs (AMD EPYC).", "Our DFT code, r²SCAN+SOC single point with density of states (18 atoms, 60 k-points, 480-point k-mesh for the density of states): 46 s on 16 vCPUs (AMD EPYC).", "Together these used 84 vCPU-minutes."]}}